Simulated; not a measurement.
{"formula": "CuSbS2", "space_group": "C2/c", "property": "Bader charges", "method": {"name": "r²SCAN+rVV10, with Bader's analysis of the density", "program": "our DFT code", "known_error": "In our tests on over 100 crystals, our DFT code's and VASP's mean charges of an element differed by 0.01 e in the median, and by about 0.3 e at most, in perchlorates, where our DFT code's match a calculation with all the electrons."}, "notes": ["A Bader charge is not an oxidation state: in a salt it's usually smaller, and in an alloy it also counts how the atoms share the space.", "Our own script averages the atoms' charges, and gives any maximum of the density on a bond between two like atoms of a non-metal or metalloid to those atoms.", "The values leave out spin–orbit coupling.", "The remaining notes are on the crystal's structure and ground state.", "r²SCAN+rVV10 puts Cu's and Ag's filled d levels too high, so such a compound's gap is typically 0.6 to 1.1 eV too narrow, and can close."], "values": {"mean_charges_e": {"Cu": 0.38, "Sb": 1.22, "S": -0.8}, "mean_basin_volumes_Å3": {"Cu": 21.0, "Sb": 25.5, "S": 27.9}}, "structure": {"cell": {"a": 18.972, "b": 5.432, "c": 8.691, "beta": 113.89}, "sites": [["Cu", "4a", 0, 0, 0], ["Cu", "4b", 0, 0.5, 0], ["Sb", "8f", 0.1726, 0.1206, 0.243], ["S", "8f", 0.0771, 0.2507, 0.9548], ["S", "8f", 0.2235, 0.4648, 0.8501]], "relaxed_in": "r²SCAN+rVV10", "starting_structure": "a calculated one from the Alexandria database"}, "ground_state": {"method": "r²SCAN+rVV10", "program": "our DFT code", "energy_above_hull_meV_per_atom": 158, "magnetic_order": "none"}, "notes_on_the_results": {"notes": ["The remaining notes are on the crystal's structure and ground state.", "The crystal's relaxation began in space group P-1 with 16 atoms in the primitive cell, and ended within 0.03 Å of the higher symmetry of space group C2/c.", "Another structure of this formula, a measured one (COD 9009503) in space group Pnma, lies 156 meV per atom below the crystal."]}, "run_times": {"this_property": ["Our DFT code, r²SCAN+rVV10 single point with Bader charges (16 atoms, 112 k-points): 43 s on 16 vCPUs (Intel Xeon)."]}}